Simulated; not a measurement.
{"reaction": "W(vinyl)Cl5 → WCl5 + vinyl", "what": "Loss of vinyl from pentachloro(vinyl)tungsten as a radical, in the gas", "ligands": {"vinyl": "vinyl"}, "about": "Each species is calculated as one uncharged molecule in vacuum, in its lowest form found, whatever its form in a real solid, liquid or vapour. Molecules are chosen to fill series, and some have never been made.", "series": ["Loss of X from WCl5X as a radical, in the gas"], "method": {"program": "The DFT code, in Gaussian basis sets, with all electrons and scalar relativity (X2C).", "structures": "Shapes, conformers and spins were searched with the learned potential OrbMol-v2. The lowest few of each spin were then relaxed in PBE0-D3(BJ), which also gave the harmonic vibrations. That used x2c-TZVPPall on C and H, and the energies' basis on other atoms.", "energies": "Single points on those structures, each with a search for lower electronic states, in x2c-TZVPPall (quadruple zeta from K on) with added diffuse functions, and with no counterpoise correction. Open shells are unrestricted, and so is a singlet where that lowers it. Each species has the spin that is lowest in ωB97M-V, which is the main method. ωB97M(2) is a double hybrid. Its second-order term can fail badly for a partly filled d shell, above all in the first row.", "CCSD(T)": "On restricted Hartree–Fock orbitals, in x2c-TZVPPall, plus MP2's change on going to x2c-QZVPPall with added diffuse functions. Hf to Hg instead have cc-pwCVTZ-PP and cc-pwCVQZ-PP, with core potentials. The valence is correlated, with any shells just under it, and the rest is frozen. It isn't extrapolated to a complete basis.", "thermal_terms": "An ideal gas at 1 bar, of rigid rotors with PBE0-D3(BJ)'s unscaled harmonic vibrations. The entropy of modes under about 100 cm⁻¹ is damped by Grimme's formula. Only one conformer counts, so entropies and free energies of floppy molecules are rough. All the methods share these terms, and the spin–orbit shift.", "charges_and_bond_orders": "Intrinsic charges and spin populations come from the DFT code's own form of intrinsic atomic orbitals, and bond orders are Wiberg–Mayer indices in similar orbitals.", "spin_orbit_coupling": "Its shift is that of self-consistent two-component PBE0, in a triple-zeta basis with spin–orbit core potentials on heavy atoms. A light degenerate radical has its first-order lowering instead, and a free F, Cl or Br atom has its hydride's shift plus that lowering (an atom's from the DFT code's built-in PBE atom)."}, "check_against_measurements": "This reaction counts as unchecked, as the check had too few cases like it. On 30 measured transition metals' bond enthalpies (nearly all to F, Cl or methyl, and none of them to Zr or Hf), ωB97M-V is off by a mean of 18 kJ/mol (4.8%), and passes the marks that were set beforehand.", "check_of_the_search": "Of 139 random reactions that were searched again, with 2.5 times the effort and other random starts, 0 of 263 species and 2 of 32 saddles came out over 4 kJ/mol lower. The largest fall in a barrier was 41 kJ/mol (13%). The reaction enthalpies moved by a mean of 0.1 kJ/mol (0.04%). That leaves out 1 whose repeat hadn't ended.", "doubts": ["WCl5 has a degenerate ground state, whose spin–orbit lowering (about 13 kJ/mol to first order) is treated only roughly, and may be missed in part or wholly. Every method shares that error."], "products_less_reactants": {"enthalpy_at_298_K_kJ_per_mol": {"ωB97M-V": 116.1, "PBE0-D3(BJ)": 135.4, "r²SCAN-D4": 142.6, "ωB97M(2)": 141.0, "CCSD(T)": 133.1}, "agreement": "The 5 values agree on its sign. They span 26 kJ/mol, or 23% of ωB97M-V's.", "its_parts_kJ_per_mol": {"ωB97M-V electronic energy": 134.3, "spin–orbit shift": -8.7, "PBE0-D3(BJ) zero-point energy": -11.9, "heating to 298 K": 2.5}, "PBE0-D3(BJ)_entropy_at_298_K_J_per_mol_K": 172, "ωB97M-V_Gibbs_energy_at_1_bar_kJ_per_mol": {"298 K": 65, "500 K": 30, "700 K": -5}, "D3(BJ)_dispersion's_part_of_PBE0's_value_kJ_per_mol": 18.1}, "the_broken_bond_in_PBE0-D3(BJ)": {"ligand": "vinyl", "distances_Å": {"W–C": 2.094}, "bond_order": 0.87, "relaxed_force_constant_N_per_m": 177, "ligand's_intrinsic_charge_e": -0.15, "ligand's_Bader_charge_e": -0.25, "electronic_energy_to_part_the_unrelaxed_fragments_kJ_per_mol": 254, "their_relaxation_afterwards_kJ_per_mol": {"the rest": -81, "the ligand": -19}}, "ceilings_on_the_rate": {"method": "A rough ceiling, as no path was searched: the equilibrium constant, times the rate at which the two products would rejoin if every collision of hard spheres 5 Å across did so, and at most kT/h. A barrier to rejoining, a change of spin or the need to line up makes the real rate lower, perhaps by powers of ten. It's the forward rate alone, in the high-pressure limit, so a small molecule at a reactor's pressure can be far slower, and a surface far faster. The rates aren't checked against measurements, and an error of 10 kJ/mol changes one 8-fold at 300 °C. The methods share their entropies, whose error can be tenfold too, and isn't in the spread.", "200 °C": {"log10_of_the_rate_per_s": {"ωB97M-V": 6.1, "PBE0-D3(BJ)": 4.0, "r²SCAN-D4": 3.2, "ωB97M(2)": 3.3, "CCSD(T)": 4.2}, "spread_across_methods_in_powers_of_ten": 2.9, "in_ωB97M-V": {"set_by": "the products' parting", "ΔH_kJ_per_mol": 115, "log10_of_the_prefactor_of_exp(−ΔH/RT)_per_s": 18.7}}, "300 °C": {"log10_of_the_rate_per_s": {"ωB97M-V": 8.3, "PBE0-D3(BJ)": 6.5, "r²SCAN-D4": 5.9, "ωB97M(2)": 6.0, "CCSD(T)": 6.7}, "spread_across_methods_in_powers_of_ten": 2.4, "in_ωB97M-V": {"set_by": "the products' parting", "ΔH_kJ_per_mol": 114, "log10_of_the_prefactor_of_exp(−ΔH/RT)_per_s": 18.6}}, "400 °C": {"log10_of_the_rate_per_s": {"ωB97M-V": 9.8, "PBE0-D3(BJ)": 8.3, "r²SCAN-D4": 7.8, "ωB97M(2)": 7.9, "CCSD(T)": 8.5}, "spread_across_methods_in_powers_of_ten": 2.1, "in_ωB97M-V": {"set_by": "the products' parting", "ΔH_kJ_per_mol": 112, "log10_of_the_prefactor_of_exp(−ΔH/RT)_per_s": 18.5}}}, "species": [{"species": "W(vinyl)Cl5", "name": "pentachloro(vinyl)tungsten", "formula": "C2H3Cl5W", "spin": "singlet", "starts_relaxed": {"by the learned potential": 32, "by DFT, until clearly higher": 3}, "in_PBE0-D3(BJ)": {"bonds_to_the_centre": [{"ligand": "vinyl", "count": 1, "distances_Å": {"W–C": 2.094}, "bond_order": 0.87, "relaxed_force_constant_N_per_m": 177, "ligand's_intrinsic_charge_e": -0.15}, {"ligand": "Cl", "count": 1, "distances_Å": {"W–Cl": 2.316}, "bond_order": 0.87, "relaxed_force_constant_N_per_m": 156, "ligand's_intrinsic_charge_e": -0.27}, {"ligand": "Cl", "count": 1, "distances_Å": {"W–Cl": 2.302}, "bond_order": 0.92, "relaxed_force_constant_N_per_m": 191, "ligand's_intrinsic_charge_e": -0.26}, {"ligand": "Cl", "count": 3, "distances_Å": {"W–Cl": 2.275}, "bond_order": 0.95, "relaxed_force_constant_N_per_m": 202, "ligand's_intrinsic_charge_e": -0.22}], "angles_degrees": {"C–W–Cl": [81, 86, 99, 164], "Cl–W–Cl": [83, 87, 93, 95, 97, 169, 180]}, "centre's_charge_e": {"intrinsic": 1.38, "Bader": 2.53}, "dipole_moment_D": 2.26, "highest_filled_level_eV": -8.35, "orbital_gap_eV": 3.6, "zero_point_energy_kJ_per_mol": 125.1, "entropy_at_298_K_J_per_mol_K": 468, "strongest_harmonic_infrared_bands_[cm⁻¹,km/mol]": [[148, 34], [378, 284], [389, 89], [458, 60], [1404, 37]], "atoms_Å": "W 0.000 0.000 0.000; C 1.256 -1.363 -2.612; C 0.303 -1.162 -1.715; H 2.201 -0.833 -2.555; H 1.126 -2.062 -3.432; H -0.633 -1.727 -1.824; Cl 2.142 0.703 -0.530; Cl 0.256 1.478 1.746; Cl 0.752 -1.805 1.163; Cl -2.111 -0.684 0.535; Cl -0.971 1.514 -1.394"}}, {"species": "WCl5", "name": "tungsten pentachloride", "formula": "Cl5W", "spin": "doublet", "⟨S²⟩_in_ωB97M-V": 0.755, "starts_relaxed": {"by the learned potential": 16, "by DFT, until clearly higher": 6}, "in_PBE0-D3(BJ)": {"bonds_to_the_centre": [{"ligand": "Cl", "count": 2, "distances_Å": {"W–Cl": 2.3}, "bond_order": 0.88, "relaxed_force_constant_N_per_m": 226, "ligand's_intrinsic_charge_e": -0.32}, {"ligand": "Cl", "count": 2, "distances_Å": {"W–Cl": 2.233}, "bond_order": 1.04, "relaxed_force_constant_N_per_m": 250, "ligand's_intrinsic_charge_e": -0.21}, {"ligand": "Cl", "count": 1, "distances_Å": {"W–Cl": 2.219}, "bond_order": 1.07, "relaxed_force_constant_N_per_m": 264, "ligand's_intrinsic_charge_e": -0.18}], "angles_degrees": {"Cl–W–Cl": [89, 91, 116, 122, 177]}, "centre's_charge_e": {"intrinsic": 1.24, "Bader": 2.3}, "centre's_intrinsic_spin_population": 0.86, "dipole_moment_D": 0.67, "highest_filled_level_eV": -6.97, "orbital_gap_eV": 2.32, "zero_point_energy_kJ_per_mol": 17.0, "entropy_at_298_K_J_per_mol_K": 407, "strongest_harmonic_infrared_bands_[cm⁻¹,km/mol]": [[120, 22], [369, 156], [397, 149], [417, 9], [426, 81]], "atoms_Å": "W 0.000 0.000 0.000; Cl 0.737 0.326 -2.154; Cl -2.106 0.159 -0.725; Cl -0.787 -0.233 2.148; Cl 1.057 -1.947 0.122; Cl 0.979 1.917 0.596"}}, {"species": "vinyl", "name": "vinyl radical", "formula": "C2H3", "smiles": "[CH]=C", "spin": "doublet", "⟨S²⟩_in_ωB97M-V": 0.762}], "run_times": ["search over shapes, conformers and spins, with the learned potential OrbMol-v2, 3 runs (5 to 11 atoms): 14 to 78 s each on 4 vCPUs (AMD EPYC).", "PBE0-D3(BJ) relaxations and vibrations, in the DFT code (11 atoms): 1,001 s on 8 vCPUs (AMD EPYC).", "single points in four functionals, with PBE0's charges and bond orders, in the DFT code (11 atoms): 270 s on 8 vCPUs (Intel Xeon).", "PBE0-D3(BJ) relaxations and vibrations, in the DFT code, 2 runs (5 to 6 atoms): 19 to 1,772 s each on 4 vCPUs (AMD EPYC).", "single points in four functionals, with PBE0's charges and bond orders, in the DFT code, 2 runs (5 to 6 atoms): 16 to 186 s each on 4 vCPUs (AMD EPYC).", "PBE0 single points without and with spin–orbit coupling, in the DFT code (11 atoms): 21 s on 8 vCPUs (AMD EPYC).", "CCSD(T) in a triple-zeta basis, and MP2 in a quadruple-zeta one, in the DFT code, 2 runs (6 to 11 atoms): 503 to 639 s each on 16 vCPUs (AMD EPYC).", "PBE0 single points without and with spin–orbit coupling, in the DFT code, 2 runs (5 to 6 atoms): 5 to 89 s each on 4 vCPUs (AMD EPYC).", "CCSD(T) in a triple-zeta basis, and MP2 in a quadruple-zeta one, in the DFT code (5 atoms): 8 s on 4 vCPUs (AMD EPYC).", "PBE0-D3(BJ) single points of the two unrelaxed fragments, in the DFT code (6 atoms): 49 s on 4 vCPUs (AMD EPYC)."]}